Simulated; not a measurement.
{"title": "Bi in place of As, by its depth in AlAs(110)", "sort": "surface segregation", "process": "epitaxy on AlAs from the vapour, or its doping, pretreatment or contamination", "equation": "Bi (deep) + As (shallow) → Bi (shallow) + As (deep)", "surface": "AlAs(110): unreconstructed, and the face of cleavage rather than the usual one of growth. It is clean.", "series": [{"series": "surface segregation, as the dopant changes (its sublattice: anion sites; crystal: AlAs; face: (110); cover: none)", "what_changes": "the dopant", "here": "Bi"}, {"series": "surface segregation, as the crystal changes (dopant: Bi; its sublattice: anion sites; face: (110); cover: none)", "what_changes": "the crystal", "here": "AlAs"}], "method": {"slab": "The slab has 9 atomic layers, and was built at the bulk's r²SCAN+rVV10 lattice constants. Its lowest layer is held, as is the underside's ending of H. The top's reconstruction and cover were chosen, and weren't tested against others. The dopant was relaxed from the lattice's sites. No other form, such as an interstitial, was searched for. For this record DFT relaxed all but the 24 held atoms of the slab's 120 (Al₅₄BiAs₅₃H₁₂), in a periodic cell of 12.02 by 11.33 Å at 90° (1.36 nm²) that is 30 Å high.", "dft": "Plane-wave PAW DFT in our DFT code, with a cutoff of 510 eV (around which the plane waves fade out), a 2×2 mesh of k-points shifted from Γ by 0.5 and 0.5 of a step, Gaussian smearing of 0.02 eV and a dipole correction. Structures were converged on r²SCAN+rVV10's own forces, to 0.03 eV/Å unless a doubt says otherwise, by our optimiser, in which a learned potential only chooses the next point. Each energy is then a single point with a search for lower electronic states, magnetic ones included. The values in HSE06-D3(BJ), rev-vdW-DF2, RPBE and ωB97M-V are such single points on r²SCAN+rVV10's structures, and not those methods' own minima or saddles. RPBE has no dispersion term, so can put a state that dispersion binds, as it does a large adsorbed molecule, far too high.", "search": "Each slab was relaxed by DFT from the built lattice, with no search for rebuilt forms, so a lower form may exist."}, "known_errors": ["This sort of step missed our check against measurements. Against 6 measured segregation enthalpies on Si(001) and Ge(001), r²SCAN+rVV10 was off by 0.29 eV on average (53% of their mean size), and too low in 4. On the same structures the error was 0.30 eV (53%) in HSE06-D3(BJ), 0.26 eV (47%) in rev-vdW-DF2, 0.28 eV (51%) in RPBE. Of 9 differences over 0.3 eV between those cases, r²SCAN+rVV10 had the right sign in 8, and was off by 0.39 eV (72%) on average. The references are all one laboratory's, from growth that may not have reached equilibrium, and no compound was checked.", "On our structures, mostly of non-metals, VASP's single points repeated 133 of r²SCAN+rVV10's barriers to 0.008 eV on average (1% of their mean size), and 159 reaction energies to 0.012 eV (1%). A finer k-mesh moved such values by under 0.01 eV on average (under 1%), and by 0.17 eV at most.", "Segregation energies can depend more on the k-mesh than that average, where the dopant gives a carrier. A dopant can also give its carrier to the surface's own states, and its energy then needn't have levelled off by the deep reference's layer.", "Energies are electronic ones, extrapolated to no smearing, with no zero-point, thermal or entropy terms and no spin–orbit coupling. They hold for this slab and coverage, and the slab's size wasn't varied for this case."], "values": [{"quantity": "segregation energy to the top atomic layer", "definition": "The neutral slab's energy with the Bi atom there, less that with it in the sixth atomic layer, so it's negative where the shallower site is favoured. There is one Bi atom to 136 Å² of the face, so neither state is the dilute bulk's.", "eV": {"r²SCAN+rVV10": -0.87, "HSE06-D3(BJ)": -0.78, "rev-vdW-DF2": -0.88, "RPBE": -0.92, "ωB97M-V": -0.78}, "agreement": "The slab's 4 methods with dispersion agree on the sign, and span 0.10 eV, or 11% of r²SCAN+rVV10's value. RPBE, without dispersion, has the same sign as r²SCAN+rVV10."}, {"quantity": "segregation energy to the second atomic layer", "definition": "As for the value before, at this site.", "eV": {"r²SCAN+rVV10": -0.13, "HSE06-D3(BJ)": -0.09, "rev-vdW-DF2": -0.14, "RPBE": -0.14, "ωB97M-V": -0.09}, "agreement": "The slab's 4 methods with dispersion agree on the sign, and span 0.05 eV, or 38% of r²SCAN+rVV10's value. RPBE, without dispersion, has the same sign as r²SCAN+rVV10."}, {"quantity": "segregation energy to the third atomic layer", "definition": "As for the value before, at this site.", "eV": {"r²SCAN+rVV10": -0.14, "HSE06-D3(BJ)": -0.13, "rev-vdW-DF2": -0.14, "RPBE": -0.15, "ωB97M-V": -0.14}, "agreement": "The slab's 4 methods with dispersion agree on the sign, and span 0.01 eV, or 7% of r²SCAN+rVV10's value. RPBE, without dispersion, has the same sign as r²SCAN+rVV10."}, {"quantity": "segregation energy to the fourth atomic layer", "definition": "As for the value before, at this site.", "eV": {"r²SCAN+rVV10": -0.03, "HSE06-D3(BJ)": -0.03, "rev-vdW-DF2": -0.02, "RPBE": -0.02, "ωB97M-V": -0.02}, "agreement": "The slab's 4 methods with dispersion agree on the sign, and span 0.01 eV."}], "states": {"about": "All of these are r²SCAN+rVV10's, unless a key names another method. An atom's number is its place in the cell, and a bonded neighbour is any atom within about 1.3 times the sum of the covalent radii, which at a saddle can be a mere contact. A slab's gap and edges are those of the whole thin slab at its k-points, surface states and underside included, so they aren't the material's own. Those points omit Γ, so they can overstate even the slab's gap, and serve only to compare states. The dipole is the whole cell's, and is positive where its positive end is on top.", "each": [{"state": "Bi in the top atomic layer", "formula": "Al₅₄BiAs₅₃H₁₂", "forms_relaxed_by_dft": 1, "bonded_neighbours_Å": {"Bi4": "Al7 2.68, Al8 2.68, Al16 2.78"}, "bader_charges_e": {"Bi4": -1.38}, "gap_eV": {"r²SCAN+rVV10": 1.75, "HSE06-D3(BJ)": 2.09}, "band_edges_from_the_vacuum_eV": {"r²SCAN+rVV10": {"highest_filled": -5.67, "lowest_empty": -3.92}, "HSE06-D3(BJ)": {"highest_filled": -5.85, "lowest_empty": -3.76}}, "dipole_e_Å": 0.09, "positions_Å": "Bi4 2.00 3.93 23.95; Al7 -0.10 5.25 22.92; Al8 4.10 5.25 22.92; Al16 2.00 2.77 21.42"}, {"state": "Bi in the second atomic layer", "formula": "Al₅₄BiAs₅₃H₁₂", "forms_relaxed_by_dft": 1, "bonded_neighbours_Å": {"Bi20": "Al8 2.64, Al23 2.66, Al22 2.66, Al32 2.70"}, "bader_charges_e": {"Bi20": -1.77}, "gap_eV": {"r²SCAN+rVV10": 1.66, "HSE06-D3(BJ)": 1.99}, "band_edges_from_the_vacuum_eV": {"r²SCAN+rVV10": {"highest_filled": -5.64, "lowest_empty": -3.98}, "HSE06-D3(BJ)": {"highest_filled": -5.82, "lowest_empty": -3.83}}, "dipole_e_Å": 0.07, "positions_Å": "Al8 4.01 4.95 23.09; Bi20 4.01 7.02 21.45; Al22 1.86 8.59 21.47; Al23 6.15 8.59 21.47; Al32 4.01 5.51 19.22"}, {"state": "Bi in the third atomic layer", "formula": "Al₅₄BiAs₅₃H₁₂", "forms_relaxed_by_dft": 1, "bonded_neighbours_Å": {"Bi28": "Al32 2.66, Al31 2.66, Al40 2.66, Al16 2.69"}, "bader_charges_e": {"Bi28": -1.79}, "gap_eV": {"r²SCAN+rVV10": 1.65, "HSE06-D3(BJ)": 1.98}, "band_edges_from_the_vacuum_eV": {"r²SCAN+rVV10": {"highest_filled": -5.64, "lowest_empty": -3.99}, "HSE06-D3(BJ)": {"highest_filled": -5.82, "lowest_empty": -3.84}}, "dipole_e_Å": 0.03, "positions_Å": "Al16 2.00 2.68 21.67; Bi28 2.00 4.13 19.40; Al31 -0.14 5.70 19.31; Al32 4.15 5.70 19.31; Al40 2.00 2.66 17.19"}, {"state": "Bi in the fourth atomic layer", "formula": "Al₅₄BiAs₅₃H₁₂", "forms_relaxed_by_dft": 1, "bonded_neighbours_Å": {"Bi44": "Al46 2.64, Al47 2.64, Al32 2.65, Al56 2.65"}, "bader_charges_e": {"Bi44": -1.8}, "gap_eV": {"r²SCAN+rVV10": 1.65, "HSE06-D3(BJ)": 1.98}, "band_edges_from_the_vacuum_eV": {"r²SCAN+rVV10": {"highest_filled": -5.64, "lowest_empty": -3.99}, "HSE06-D3(BJ)": {"highest_filled": -5.82, "lowest_empty": -3.84}}, "dipole_e_Å": 0.04, "positions_Å": "Al32 4.01 5.48 19.49; Bi44 4.01 7.00 17.33; Al46 1.86 8.55 17.34; Al47 6.15 8.55 17.34; Al56 4.01 5.47 15.17"}, {"state": "Bi in the sixth atomic layer", "formula": "Al₅₄BiAs₅₃H₁₂", "forms_relaxed_by_dft": 1, "bonded_neighbours_Å": {"Bi68": "Al70 2.64, Al71 2.64, Al80 2.64, Al56 2.64"}, "bader_charges_e": {"Bi68": -1.82}, "gap_eV": {"r²SCAN+rVV10": 1.66, "HSE06-D3(BJ)": 1.98}, "band_edges_from_the_vacuum_eV": {"r²SCAN+rVV10": {"highest_filled": -5.65, "lowest_empty": -3.99}, "HSE06-D3(BJ)": {"highest_filled": -5.82, "lowest_empty": -3.84}}, "dipole_e_Å": 0.05, "positions_Å": "Al56 4.01 5.47 15.50; Bi68 4.01 7.00 13.35; Al70 1.86 8.54 13.32; Al71 6.15 8.54 13.32; Al80 4.01 5.48 11.19"}]}, "run_times": ["r²SCAN+rVV10 relaxation in our DFT code, with the learned potential PET-MAD choosing the steps, 5 runs (120 atoms): 104 to 263 s each on 16 vCPUs (AMD EPYC, Intel Xeon).", "r²SCAN+rVV10 single point in our DFT code, with a search for lower electronic states, 5 runs (120 atoms): 173 to 594 s each on 16 vCPUs (AMD EPYC, Intel Xeon).", "rev-vdW-DF2 single point in our DFT code, with a search for lower electronic states, 5 runs (120 atoms): 123 to 366 s each on 16 vCPUs (AMD EPYC, Intel Xeon).", "RPBE single point in our DFT code, with a search for lower electronic states, 5 runs (120 atoms): 96 to 355 s each on 16 vCPUs (AMD EPYC, Intel Xeon).", "HSE06-D3(BJ) single point in our DFT code, with a search for lower electronic states, 5 runs (120 atoms): 869 to 1,199 s each on 16 vCPUs (AMD EPYC, Intel Xeon).", "a run of our DFT code that needed more memory, 5 runs (120 atoms): 1,252 to 1,903 s each on 16 vCPUs (AMD EPYC, Intel Xeon).", "ωB97M-V single point in our DFT code, with a search for lower electronic states, 4 runs (120 atoms): 75 to 82 s each on one H100.", "ωB97M-V single point in our DFT code, with a search for lower electronic states (120 atoms): 3,095 s on 32 vCPUs (Intel Xeon)."]}